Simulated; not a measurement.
{"material": "amorphous Sb₃₄Te₃₆S₃₀", "family": "selector and phase-change alloys", "design": {"base": "Sb", "second": "S", "second_percent": 30, "third": "Te", "third_percent": 36, "fourth": null, "fourth_percent": 0}, "nominal_atomic_percent": {"S": 30.0, "Sb": 34.0, "Te": 36.0}, "method": "One cell of this glass, which learned potentials quenched from the melt and DFT then relaxed. One cell's values scatter about the glass's. The melts were cooled under a load, which was chosen to bring six trial glasses near their measured densities. So fast a quench leaves more disorder than a real glass has, and the composition may really crystallise or unmix. VASP then calculated the cells in r²SCAN+rVV10 at one k-point, without spin. A cell counts as relaxed if no force is over 0.15 eV/Å. A learned potential proposes how the ions follow a strain or a field, and directions in which it slides are pinned. That can leave one cell's modulus a fifth too high. The moduli are Voigt's averages, an upper bound. Neighbours are counted within 0.4 Å of the sum of their covalent radii but not across four-membered rings, and their means are over the atoms. The mean bond length averages each kind of bond's median. The formation energy is from the elements' crystals and molecules, whose runs had their own cutoff and k-meshes, with no correction. The electrons' responses are plain r²SCAN's. The spectrum is of independent electrons on a finer mesh, with the empty bands raised by HSE06's shift. Tauc's line is fitted where α is 100,000 to 400,000 per cm. The index is at 1550 nm, from that spectrum alone. The index leaves out the defects' absorption, below the Tauc gap or under 0.25 eV in r²SCAN. A nearly gapless cell's index can be a fifth from the others'.", "check_against_measurements": {"summary": "Against measurements on chalcogenide films and glasses, this method's mean error, and its root-mean-square error in a change, were: density 3% low and 4% (32 cases, and 1 with no value); Young's modulus 14% low and 20% (32 cases); index 7% high and 11% (18 cases); dielectric constant κ 4% high and 24% (8 cases, and 2 with no value); Tauc gap 22% low and 29% (27 cases). Over amorphous materials of all sorts, they were 1% high and 2% for 50 bond lengths, and 1% high and 13% for 53 coordination numbers. Between like materials the Tauc gap did no better than predicting no change. There were too few cases to judge dielectric constant κ. No formation energy or thermal conductivity was compared.", "properties": {"density": {"bar": "met", "least_change_taken_as_resolved": "10%"}, "Young's modulus": {"bar": "missed, with an error in a change of 20%, against a bar of 13% and 44% for predicting no change", "least_change_taken_as_resolved": "22%"}, "refractive index": {"bar": "missed, with an error in a change of 11%, against a bar of 3.5% and 22% for predicting no change", "least_change_taken_as_resolved": "13%"}, "mean bond length": {"bar": "missed, with an error in a change of 2.7% among films, against a bar of 2% and 22% for predicting no change", "least_change_taken_as_resolved": "4%"}, "mean coordination number": {"bar": "missed, with an error in a change of 13% (15% among films), against a bar of 10% and 69% for predicting no change", "least_change_taken_as_resolved": "17%"}}, "failed": {"Tauc gap, between like materials": "an error in a change of 29%, against a bar of 9% and 24% for predicting no change"}}, "atoms_in_the_cell": {"S": 30, "Sb": 34, "Te": 36}, "density_g_per_cm3": 5.111, "youngs_modulus_gpa": 23.913, "mean_coordination": 2.62, "mean_bond_length_angstrom": 2.73, "formation_energy_ev_per_atom": -0.09, "bulk_modulus_gpa": 17.719, "shear_modulus_gpa": 9.377, "failures": [], "structure_from_the_learned_potential": {"cubic_cell_side_angstrom": 14.571, "positions_angstrom": {"S": [[14.563, 9.131, 0.117], [0.919, 13.825, 2.724], [10.777, 1.694, 4.235], [5.954, 8.317, 13.169], [0.946, 13.46, 13.457], [8.929, 9.664, 7.404], [0.232, 2.294, 12.581], [6.556, 12.072, 14.391], [6.2, 0.419, 3.839], [6.284, 7.377, 6.165], [9.634, 12.885, 6.064], [8.41, 9.179, 0.935], [2.149, 3.825, 6.937], [2.599, 11.377, 5.527], [8.366, 1.906, 7.218], [9.164, 6.643, 10.467], [14.481, 5.976, 13.47], [2.921, 10.74, 1.877], [13.091, 6.705, 2.539], [12.378, 10.626, 6.814], [12.943, 0.906, 0.578], [10.86, 0.242, 9.361], [5.971, 3.031, 1.455], [11.555, 8.143, 13.001], [3.009, 7.563, 14.263], [5.337, 10.106, 8.133], [13.937, 10.26, 3.347], [12.131, 8.767, 9.495], [4.104, 13.272, 8.592], [2.97, 0.528, 5.564]], "Sb": [[13.421, 3.34, 14.486], [7.579, 4.259, 7.473], [4.313, 1.696, 2.647], [2.871, 13.075, 10.753], [11.07, 8.533, 6.885], [8.452, 0.809, 9.593], [12.216, 10.318, 11.762], [2.39, 3.583, 9.373], [9.917, 11.795, 8.3], [0.471, 11.342, 1.387], [13.114, 0.229, 3.392], [5.783, 4.396, 11.234], [4.562, 9.247, 5.881], [5.953, 9.596, 0.78], [2.177, 13.307, 7.084], [1.289, 0.596, 0.644], [13.201, 14.181, 12.896], [6.643, 8.077, 8.469], [7.524, 3.274, 3.454], [5.382, 1.034, 6.096], [13.268, 2.836, 10.698], [8.422, 8.067, 13.205], [4.449, 5.634, 0.406], [6.612, 12.336, 11.834], [0.836, 6.933, 1.076], [11.105, 0.903, 6.863], [11.762, 3.943, 4.291], [1.89, 6.458, 12.096], [0.39, 2.093, 6.624], [9.094, 11.917, 14.518], [12.271, 8.908, 2.034], [11.667, 6.825, 10.936], [11.445, 11.727, 4.752], [3.833, 12.359, 3.549]], "Te": [[10.864, 4.24, 1.57], [7.99, 5.259, 14.207], [1.819, 5.89, 4.663], [0.538, 9.76, 12.079], [8.816, 10.495, 11.438], [11.301, 3.677, 12.657], [9.548, 1.523, 1.591], [9.23, 4.27, 9.935], [9.336, 14.204, 12.637], [10.165, 9.171, 4.104], [4.065, 14.278, 0.55], [13.293, 12.798, 10.013], [4.71, 0.615, 12.197], [0.035, 5.238, 9.905], [0.805, 11.057, 9.492], [2.388, 4.283, 1.793], [9.13, 13.19, 2.466], [0.997, 1.084, 9.387], [12.223, 11.882, 14.312], [7.744, 1.421, 13.995], [4.442, 6.206, 9.472], [8.038, 5.952, 2.317], [5.277, 2.06, 9.674], [7.303, 12.973, 8.652], [2.434, 8.361, 7.989], [14.45, 2.707, 3.618], [5.209, 3.772, 5.243], [12.523, 3.425, 7.422], [0.36, 7.385, 6.55], [13.449, 13.866, 6.154], [6.2, 10.902, 4.016], [9.277, 5.4, 5.566], [2.52, 8.257, 3.388], [3.283, 3.932, 12.599], [4.208, 10.792, 11.699], [5.344, 7.128, 2.772]]}}, "structure_relaxed_by_dft": {"cubic_cell_side_angstrom": 14.658, "positions_angstrom": {"S": [[0.028, 9.179, 0.238], [0.886, 13.938, 2.711], [10.988, 2.071, 4.044], [5.999, 7.947, 13.131], [0.851, 13.656, 13.539], [8.927, 9.816, 7.364], [0.364, 2.538, 12.839], [6.49, 12.021, 14.269], [6.241, 0.268, 4.123], [6.521, 7.287, 6.517], [9.674, 13.021, 5.963], [8.338, 9.151, 0.72], [2.18, 3.834, 6.888], [3.292, 11.521, 5.479], [8.232, 1.872, 7.157], [9.443, 6.625, 10.205], [14.549, 6.082, 13.47], [3.02, 10.939, 1.86], [13.051, 6.855, 2.429], [12.387, 10.742, 6.744], [13.126, 1.165, 0.687], [10.88, 0.203, 9.161], [6.096, 3.043, 1.696], [11.545, 8.115, 13.189], [3.029, 7.52, 14.405], [5.508, 10.177, 8.207], [14.052, 10.45, 3.351], [12.142, 8.867, 9.739], [3.932, 13.445, 8.8], [2.885, 0.443, 5.677]], "Sb": [[13.662, 3.636, 14.555], [7.288, 4.099, 7.788], [4.186, 1.942, 2.736], [2.671, 12.846, 10.892], [11.018, 8.668, 6.669], [8.49, 0.819, 9.492], [12.159, 10.263, 11.912], [2.638, 3.812, 9.317], [9.959, 11.956, 8.226], [0.536, 11.556, 1.391], [13.155, 0.422, 3.308], [5.891, 4.603, 11.449], [4.872, 9.137, 6.04], [5.853, 9.522, 0.49], [2.252, 13.14, 7.038], [1.152, 0.701, 0.644], [13.144, 14.132, 13.006], [6.882, 8.209, 8.77], [7.577, 2.739, 3.702], [5.365, 0.926, 6.293], [13.751, 2.932, 10.769], [8.492, 8.006, 13.113], [4.519, 5.65, 0.445], [6.432, 12.346, 11.775], [0.696, 6.933, 1.113], [11.071, 0.813, 6.716], [12.055, 4.144, 4.741], [1.971, 6.601, 12.162], [0.555, 1.985, 6.652], [9.017, 11.793, 14.394], [12.438, 9.126, 1.918], [11.827, 6.828, 11.071], [11.563, 11.899, 4.689], [4.109, 12.597, 3.338]], "Te": [[10.314, 4.357, 0.982], [8.0, 5.282, 14.615], [1.813, 6.017, 4.745], [0.417, 9.833, 12.241], [8.663, 10.413, 11.37], [11.335, 3.699, 12.981], [9.409, 1.415, 1.481], [9.105, 4.216, 10.18], [9.251, 14.166, 12.558], [10.199, 9.289, 4.008], [4.054, 14.485, 0.529], [13.281, 12.879, 10.276], [4.495, 0.37, 12.464], [0.182, 5.411, 9.876], [0.605, 11.002, 9.578], [2.528, 4.151, 1.817], [8.642, 12.894, 2.434], [1.159, 1.263, 9.648], [12.206, 12.035, 14.638], [7.649, 1.211, 14.066], [4.593, 6.432, 9.673], [8.467, 5.586, 3.307], [5.5, 2.427, 9.618], [7.316, 13.046, 8.608], [2.644, 8.671, 7.885], [0.037, 2.742, 3.802], [5.251, 3.639, 5.344], [12.627, 3.328, 7.441], [0.483, 7.725, 6.451], [13.474, 13.947, 6.148], [6.609, 11.09, 3.326], [9.525, 5.359, 5.924], [2.596, 8.329, 3.376], [3.321, 4.046, 12.613], [4.15, 10.582, 11.687], [5.178, 7.334, 2.808]]}}, "run_times": ["melt and quench on a learned NEP in LAMMPS, and an anneal on PET-MAD-S 1.6, 6 runs (100 atoms): 903 to 1,024 s each on 4 vCPUs (AMD EPYC).", "r²SCAN+rVV10 relaxation in VASP, 6 runs (100 atoms): 1,187 to 2,370 s each on 16 vCPUs (AMD EPYC, Intel Xeon).", "r²SCAN response to a field in VASP, with no result: 3,949 s on 16 vCPUs (Intel Xeon).", "r²SCAN+rVV10 elastic constants in VASP, 6 runs (100 atoms): 1,019 to 1,588 s each on 16 vCPUs (AMD EPYC, Intel Xeon).", "HSE06 levels in VASP, 4 runs (100 atoms): 169 to 286 s each on 16 vCPUs (AMD EPYC).", "r²SCAN optical spectrum in VASP, 4 runs (100 atoms): 655 to 987 s each on 16 vCPUs (AMD EPYC).", "r²SCAN response to a field in VASP, 3 runs (100 atoms): 1,729 to 3,019 s each on 16 vCPUs (AMD EPYC, Intel Xeon).", "r²SCAN+rVV10 force constants in VASP, 3 runs (100 atoms): 792 to 1,407 s each on 16 vCPUs (AMD EPYC)."]}